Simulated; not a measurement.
{"material": "amorphous Ge₀.₈Mg₀.₂O₁.₈ on GaN", "family": "amorphous insulators on GaN and silicon carbide", "design": {"channel": "GaN", "host": "Ge", "guest": "Mg", "share": 0.2, "nitrogen": 0}, "what": "one cell of amorphous Ge₀.₈Mg₀.₂O₁.₈", "formula": "Mg8Ge32O72", "method": "Quenched from the melt with the learned potential PET-MAD, which also gave the vibrations, and relaxed with its cell in r²SCAN (our DFT code). The gap with vibrations is from one snapshot, so its difference from the gap at rest is noisy. A gap is at Γ. It passes over one filled level for every 20 anions, and up to as many empty ones that are spread over fewer than ten atoms. The optical permittivity is from r²SCAN in VASP.", "check_against_measurements": {"summary": "Barriers for holes were compared with 18 photoemission values from three groups, mostly of simple oxides on GaN. A change of insulator within one group's values was 0.63 eV off, against 1.03 eV for predicting no change, but among the metal oxides alone it was hardly better than predicting no change. Barriers for electrons failed the same check (1.6 eV off, no better than no change), and oxynitrides, the interface's own dipole and the other properties are unchecked.", "properties": {"barrier for holes": {"bar": "missed, with an error in a change of 0.63 eV, where 0.5 was allowed and predicting no change gives 1.03", "least_change_taken_as_resolved": "0.65 eV"}}, "failed": {"barrier for electrons": "an error in a change of 1.63 eV, against a bar of 0.50 and 1.60 for predicting no change"}}, "known_limit": "Against 12 measured cases on GaN and SiC, ten of this method's conduction edges were within about 0.8 eV, as often high as low. MgO's was about 3 eV too low, and that of an oxide of Al and Ti 1.5 eV too high. So a change in the barrier for electrons between insulators was no better than predicting none.", "caveats": ["By our own rule, a cell is partly crystallised if its cations' strongest Bragg peak is over half a perfect crystal's. Glassy ones have 0.15 to 0.4 of it, and some lie between.", "The hybrid's gaps of these glasses can miss those of real films by about 2 eV either way. Silica's is 9.9 eV against a measured 8.9 (Afanas'ev and Stesmans, 2000), and MgO's barriers on GaN are 2.3 eV for holes and 0.1 for electrons, against a measured 1.2 and 2.8 (Supardan and colleagues, 2019)."], "quench_ps": 14.4, "partly_crystallised": false, "density_g_cm3": 3.535, "optical_permittivity_zz": 2.558, "gap_ev": {"r2scan": 3.221, "hse06": 4.397, "dielectric_dependent_pbe0": 6.617, "dielectric_dependent_pbe0_with_vibrations": 6.307}, "cations": {"Ge": {"anions_around": 4.125, "median_bond_angstrom": 1.756}, "Mg": {"anions_around": 4.875, "median_bond_angstrom": 2.038}}, "largest_force_left_ev_angstrom": 0.045, "structure_from_learned_potential": {"lattice_angstrom": [[11.973, 0.0, 0.0], [0.0, 11.973, 0.0], [0.0, 0.0, 11.973]], "sites_fractional": [["O", 0.3946, 0.2028, 0.2171], ["O", 0.3781, 0.8251, 0.4731], ["O", 0.7503, 0.0911, 0.5726], ["O", 0.7869, 0.4489, 0.7922], ["Ge", 0.3356, 0.0034, 0.7172], ["Ge", 0.0826, 0.3038, 0.9513], ["Ge", 0.0651, 0.2551, 0.4602], ["Ge", 0.1468, 0.4934, 0.3231], ["O", 0.4637, 0.4106, 0.1356], ["O", 0.8182, 0.7909, 0.4407], ["O", 0.5437, 0.2584, 0.606], ["Ge", 0.5955, 0.5334, 0.3894], ["O", 0.225, 0.6331, 0.9177], ["O", 0.5957, 0.9963, 0.1715], ["O", 0.8368, 0.6898, 0.9579], ["Mg", 0.3969, 0.5337, 0.2519], ["Ge", 0.4717, 0.9296, 0.5054], ["O", 0.5492, 0.2002, 0.029], ["O", 0.4519, 0.6122, 0.4014], ["Ge", 0.7589, 0.4426, 0.6484], ["O", 0.1247, 0.6342, 0.2949], ["Ge", 0.8478, 0.3638, 0.889], ["O", 0.3415, 0.8678, 0.751], ["Ge", 0.3876, 0.6835, 0.5093], ["O", 0.6218, 0.4984, 0.6414], ["O", 0.3734, 0.0901, 0.831], ["Ge", 0.4512, 0.33, 0.5163], ["O", 0.6022, 0.6664, 0.8183], ["O", 0.2549, 0.8398, 0.024], ["O", 0.7643, 0.3062, 0.6], ["O", 0.3219, 0.3028, 0.7577], ["O", 0.9152, 0.5779, 0.3197], ["O", 0.3298, 0.2651, 0.001], ["Ge", 0.8211, 0.4733, 0.2646], ["O", 0.1376, 0.8756, 0.5454], ["O", 0.6739, 0.3411, 0.1571], ["O", 0.9885, 0.076, 0.6399], ["O", 0.5258, 0.4075, 0.4175], ["O", 0.1469, 0.4292, 0.9544], ["Ge", 0.44, 0.2711, 0.098], ["Ge", 0.67, 0.7833, 0.4378], ["Ge", 0.6686, 0.2145, 0.5355], ["O", 0.9235, 0.2111, 0.4473], ["Mg", 0.1855, 0.551, 0.0604], ["O", 0.0255, 0.6491, 0.5485], ["O", 0.3114, 0.6233, 0.1443], ["O", 0.0373, 0.2412, 0.0767], ["O", 0.8084, 0.9751, 0.2851], ["Ge", 0.743, 0.9991, 0.1565], ["O", 0.774, 0.1344, 0.1181], ["Ge", 0.3454, 0.7562, 0.0935], ["Ge", 0.5235, 0.9003, 0.2542], ["Mg", 0.2829, 0.2749, 0.3153], ["O", 0.1407, 0.1196, 0.4687], ["O", 0.4732, 0.682, 0.6268], ["O", 0.1778, 0.4949, 0.7126], ["O", 0.1121, 0.2489, 0.3076], ["Ge", 0.8872, 0.0949, 0.5279], ["Ge", 0.6879, 0.2348, 0.0594], ["O", 0.8999, 0.4478, 0.9979], ["Mg", 0.0699, 0.199, 0.7256], ["Ge", 0.5668, 0.6643, 0.9605], ["O", 0.896, 0.3482, 0.2438], ["Ge", 0.5329, 0.5866, 0.7181], ["O", 0.6383, 0.7468, 0.0587], ["O", 0.7506, 0.2669, 0.9322], ["O", 0.2474, 0.6512, 0.5291], ["Mg", 0.4928, 0.1566, 0.3421], ["O", 0.7921, 0.9121, 0.0512], ["O", 0.7574, 0.5356, 0.1496], ["O", 0.9717, 0.2914, 0.847], ["Ge", 0.3177, 0.4397, 0.7134], ["Ge", 0.1366, 0.7333, 0.5843], ["O", 0.1568, 0.1984, 0.8731], ["O", 0.1996, 0.0595, 0.6833], ["Ge", 0.7826, 0.766, 0.0697], ["O", 0.4179, 0.5199, 0.7842], ["O", 0.4821, 0.9906, 0.3677], ["O", 0.946, 0.976, 0.4618], ["Ge", 0.6143, 0.4754, 0.1316], ["Ge", 0.0306, 0.3162, 0.2016], ["Mg", 0.8743, 0.6296, 0.4781], ["Ge", 0.8988, 0.8858, 0.3557], ["Ge", 0.3061, 0.2114, 0.8693], ["Ge", 0.9906, 0.6808, 0.2351], ["O", 0.0141, 0.8112, 0.3104], ["O", 0.5633, 0.5585, 0.2443], ["O", 0.6234, 0.8056, 0.3028], ["O", 0.426, 0.0283, 0.5997], ["Ge", 0.9388, 0.5886, 0.976], ["O", 0.074, 0.3043, 0.601], ["O", 0.7294, 0.4592, 0.3758], ["Ge", 0.1126, 0.0169, 0.5688], ["O", 0.0726, 0.422, 0.4296], ["O", 0.9976, 0.584, 0.8414], ["O", 0.5898, 0.5246, 0.9955], ["O", 0.8562, 0.7462, 0.1927], ["Ge", 0.1383, 0.6027, 0.8097], ["O", 0.6709, 0.6405, 0.4671], ["O", 0.1066, 0.4411, 0.1859], ["O", 0.4345, 0.7249, 0.9718], ["O", 0.87, 0.5089, 0.5861], ["Mg", 0.0383, 0.4742, 0.5858], ["O", 0.3789, 0.2325, 0.4386], ["O", 0.4124, 0.8278, 0.204], ["Mg", 0.2911, 0.7829, 0.875], ["O", 0.6363, 0.1908, 0.3997], ["O", 0.6067, 0.8748, 0.5317], ["O", 0.152, 0.7288, 0.7322], ["O", 0.0267, 0.6296, 0.0902], ["O", 0.282, 0.4412, 0.3228], ["O", 0.362, 0.4315, 0.5755]]}, "structure_after_r2scan": {"lattice_angstrom": [[12.056, 0.41, -0.033], [0.41, 12.023, -0.197], [-0.033, -0.197, 11.911]], "sites_fractional": [["O", 0.4039, 0.2064, 0.2041], ["O", 0.3691, 0.8339, 0.4804], ["O", 0.7577, 0.0981, 0.5653], ["O", 0.7758, 0.4406, 0.7864], ["Ge", 0.3338, 0.0011, 0.7292], ["Ge", 0.0816, 0.3141, 0.9485], ["Ge", 0.0741, 0.2424, 0.4566], ["Ge", 0.1494, 0.4916, 0.3273], ["O", 0.4702, 0.4148, 0.1384], ["O", 0.816, 0.7953, 0.4437], ["O", 0.5517, 0.2665, 0.5967], ["Ge", 0.5977, 0.5363, 0.3929], ["O", 0.2222, 0.6286, 0.9273], ["O", 0.5824, 0.0075, 0.1859], ["O", 0.8245, 0.6817, 0.9614], ["Mg", 0.3998, 0.5339, 0.2589], ["Ge", 0.4633, 0.9337, 0.5078], ["O", 0.5564, 0.2078, 0.0153], ["O", 0.4541, 0.6194, 0.4075], ["Ge", 0.7618, 0.4447, 0.6392], ["O", 0.1183, 0.6288, 0.2927], ["Ge", 0.8452, 0.361, 0.8836], ["O", 0.332, 0.8678, 0.7637], ["Ge", 0.3851, 0.6933, 0.5155], ["O", 0.6238, 0.5062, 0.6284], ["O", 0.3751, 0.0908, 0.8399], ["Ge", 0.4568, 0.3338, 0.5033], ["O", 0.5989, 0.6599, 0.8231], ["O", 0.2393, 0.8364, 0.0308], ["O", 0.7703, 0.3116, 0.5797], ["O", 0.341, 0.3028, 0.7524], ["O", 0.9132, 0.576, 0.3254], ["O", 0.3359, 0.2879, 0.9954], ["Ge", 0.8237, 0.4726, 0.2702], ["O", 0.1301, 0.8687, 0.5583], ["O", 0.6818, 0.3386, 0.1538], ["O", 0.992, 0.0817, 0.6367], ["O", 0.5265, 0.4134, 0.4095], ["O", 0.1337, 0.4414, 0.9548], ["Ge", 0.4472, 0.2793, 0.0917], ["Ge", 0.6697, 0.7864, 0.4342], ["Ge", 0.6746, 0.22, 0.5223], ["O", 0.9341, 0.2074, 0.4394], ["Mg", 0.1843, 0.5538, 0.0707], ["O", 0.0279, 0.6465, 0.557], ["O", 0.31, 0.6268, 0.1534], ["O", 0.0485, 0.2448, 0.0708], ["O", 0.7945, 0.9755, 0.2903], ["Ge", 0.7291, 0.9975, 0.161], ["O", 0.7681, 0.1226, 0.1134], ["Ge", 0.3366, 0.7551, 0.0979], ["Ge", 0.5152, 0.902, 0.2541], ["Mg", 0.2915, 0.277, 0.307], ["O", 0.1475, 0.1027, 0.467], ["O", 0.4685, 0.6912, 0.635], ["O", 0.1825, 0.4906, 0.7152], ["O", 0.1241, 0.2417, 0.3069], ["Ge", 0.8937, 0.0994, 0.5222], ["Ge", 0.6934, 0.2326, 0.0523], ["O", 0.8987, 0.4462, 0.991], ["Mg", 0.0768, 0.1992, 0.7236], ["Ge", 0.5595, 0.6575, 0.9644], ["O", 0.9053, 0.3471, 0.2449], ["Ge", 0.5317, 0.5883, 0.7164], ["O", 0.6244, 0.7405, 0.0657], ["O", 0.7646, 0.2594, 0.9306], ["O", 0.2504, 0.6545, 0.5326], ["Mg", 0.5036, 0.1486, 0.3258], ["O", 0.7693, 0.9006, 0.056], ["O", 0.7574, 0.5308, 0.154], ["O", 0.9749, 0.2927, 0.8411], ["Ge", 0.3259, 0.4387, 0.7089], ["Ge", 0.1344, 0.7285, 0.5957], ["O", 0.1683, 0.2163, 0.8658], ["O", 0.198, 0.0599, 0.6888], ["Ge", 0.7667, 0.7565, 0.077], ["O", 0.4222, 0.5202, 0.7782], ["O", 0.4707, 0.9926, 0.3718], ["O", 0.9473, 0.9744, 0.4567], ["Ge", 0.6176, 0.4742, 0.1343], ["Ge", 0.0401, 0.3139, 0.2023], ["Mg", 0.8769, 0.6333, 0.4868], ["Ge", 0.8907, 0.8854, 0.3565], ["Ge", 0.3151, 0.2229, 0.8667], ["Ge", 0.981, 0.6747, 0.2371], ["O", 0.0048, 0.808, 0.3029], ["O", 0.5641, 0.5615, 0.2476], ["O", 0.622, 0.8078, 0.2982], ["O", 0.421, 0.0273, 0.6135], ["Ge", 0.936, 0.5841, 0.9739], ["O", 0.0817, 0.2988, 0.596], ["O", 0.7318, 0.4556, 0.3789], ["Ge", 0.1169, 0.012, 0.5724], ["O", 0.08, 0.4218, 0.4295], ["O", 0.9947, 0.5901, 0.8396], ["O", 0.5925, 0.5186, 0.9967], ["O", 0.8418, 0.7386, 0.1998], ["Ge", 0.1374, 0.5961, 0.819], ["O", 0.6752, 0.6455, 0.4635], ["O", 0.1148, 0.4327, 0.1887], ["O", 0.4244, 0.7176, 0.9748], ["O", 0.8733, 0.5109, 0.5903], ["Mg", 0.043, 0.4701, 0.5863], ["O", 0.3904, 0.2332, 0.4277], ["O", 0.4064, 0.8357, 0.2011], ["Mg", 0.2752, 0.7793, 0.878], ["O", 0.6413, 0.19, 0.3866], ["O", 0.5999, 0.8765, 0.5313], ["O", 0.1529, 0.7222, 0.7436], ["O", 0.0191, 0.6242, 0.0916], ["O", 0.288, 0.4425, 0.3229], ["O", 0.3611, 0.4323, 0.5686]]}, "run_times": ["r²SCAN and HSE06 on the channel's crystal in our DFT code (4 atoms): 11 s on 16 vCPUs (Intel Xeon).", "melt, quench and vibrations of the glass with PET-MAD, 6 runs (112 atoms): 919 to 2,977 s each on 4 vCPUs (AMD EPYC, Intel Xeon).", "r²SCAN relaxation of the glass in our DFT code, 6 runs (112 atoms): 230 to 579 s each on 16 vCPUs (AMD EPYC, Intel Xeon).", "levels of the glass in our DFT code, once with HSE06 and twice with dielectric-dependent PBE0, 6 runs (112 atoms): 541 to 1,096 s each on 16 vCPUs (Intel Xeon).", "melt and quench of the insulator on the channel with PET-MAD, 10 runs (303 atoms): 1,066 to 5,552 s each on 16 vCPUs (AMD EPYC, Intel Xeon).", "r²SCAN relaxation of the stack in our DFT code, 10 runs (393 atoms): 546 to 1,120 s each on 16 vCPUs (Intel Xeon)."]}